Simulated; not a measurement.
{"title": "GeH₄(g) → GeH₃* + H*, at the two atoms of one dimer (bare Ge and bare Ge) on Ge(001)-2×1, strained by −3.0% in its plane", "sort": "dissociative adsorption", "process": "epitaxy on Ge from the vapour, or its doping, pretreatment or contamination", "equation": "GeH₄(g) → GeH₃* + H*", "surface": "Ge(001)-2×1, strained by −3.0% in its plane: rows of dimers, eight to a cell. It is clean. The site is the two atoms of one dimer (Ge and Ge), which are bare. In the equation, * marks a group on the surface.", "molecules": ["germane"], "series": [{"series": "dissociative adsorption, as the strain changes (reaction: GeH₄(g) → GeH₃* + H*; crystal: Ge; face: (001)-2×1; cover of the other sites: none; at the two atoms of one dimer (bare Ge and bare Ge))", "what_changes": "the strain", "here": "strained by −3.0% in its plane"}, {"series": "dissociative adsorption, as the crystal changes (reaction: GeH₄(g) → GeH₃* + H*; face: (001)-2×1; cover of the other sites: none; site: the two atoms of one dimer; strain: strained by −3.0% in its plane)", "what_changes": "the crystal", "here": "Ge, at the two atoms of one dimer (bare Ge and bare Ge)"}, {"series": "dissociative adsorption, as the reaction changes (crystal: Ge; face: (001)-2×1; cover of the other sites: none; strain: strained by −3.0% in its plane; at the two atoms of one dimer (bare Ge and bare Ge))", "what_changes": "the reaction", "here": "GeH₄(g) → GeH₃* + H*"}], "method": {"slab": "The slab has 7 atomic layers, and was built, before its strain, at the bulk's r²SCAN+rVV10 lattice constants. Its lowest two layers are held, as is the underside's ending of H. The top's reconstruction and cover were chosen, and weren't tested against others. For this record DFT relaxed all but the 64 held atoms of the slab's 144 (Ge₁₁₂H₃₂), in a periodic cell of 15.52 by 15.52 Å at 90° (2.41 nm²) that is 27.5 Å high.", "dft": "Plane-wave PAW DFT in our DFT code, with a cutoff of 510 eV (around which the plane waves fade out), the single k-point (0.25, 0.25), Gaussian smearing of 0.02 eV and a dipole correction. Each gas is one molecule in a box, at the same cutoff. Structures were converged on r²SCAN+rVV10's own forces, to 0.03 eV/Å unless a doubt says otherwise, by our optimiser, in which a learned potential only chooses the next point. Each energy is then a single point with a search for lower electronic states, magnetic ones included. The values in HSE06-D3(BJ), rev-vdW-DF2 and RPBE are such single points on r²SCAN+rVV10's structures, and not those methods' own minima or saddles. RPBE has no dispersion term, so can put a state that dispersion binds, as it does a large adsorbed molecule, far too high.", "search": "Paths were searched with the potential PET-MAD (PET-MAD-S 1.6, learned from r²SCAN without spin), with D3(BJ) added. From 2 choices of reacting atoms it relaxed 230 poses with the bonds half made, tried to climb from 24 of them to saddles, and drove the bonds from 36 other starts, and found 11 paths, repeats included. Some of those tries were on this slab with its other bare atoms of group IV capped by H, since the potential can let them catch the fragments. A saddle from there was only a first guess on the bare slab. 2 of the lowest paths were then tried in DFT. The record gives one that runs downhill from the gas if there is one, and otherwise the lowest, preferring those without side reactions. Each saddle has a negative curvature in DFT, and was followed down on both sides. A lower path, or another reaction altogether, may exist. Any barrier between the gas and the path's start wasn't searched for in DFT.", "zero_point_terms": "They are harmonic, from the vibrations of 11 atoms at and around the reacting bonds, with all the others held. Each is for r²SCAN+rVV10's own states, and needn't suit a method whose value is between others.", "warnings": "The optimiser's points go through the program's interface for dynamics, which can warn of a trajectory's energy whenever the search jumps to an unrelated structure. A real change of electronic state at a given structure shows against its single point, and is then listed as a doubt."}, "known_errors": ["This sort of step missed our check against measurements. Against 3 measured activation energies of hydrides' and HCl's sticking on Si(001) and Ge(001), with zero-point terms added and the lowest of our mechanisms for each, r²SCAN+rVV10 was off by 0.33 eV on average (98% of their mean size), and too low in each. On the same structures the error was 0.26 eV (77%) in HSE06-D3(BJ), 0.21 eV (62%) in rev-vdW-DF2, 0.19 eV (57%) in RPBE. An apparent activation energy of sticking is only a rough measure of the saddle's energy from the gas.", "In 94 random steps of this kind, a second search with two to four times the tries found a path more than 0.1 eV lower, or one with no barrier, in 6, where barriers averaged 1.0 eV. Six slower ones hadn't ended, and neither search can find a mechanism that wasn't among its routes.", "On our structures, mostly of non-metals, VASP's single points repeated 133 of r²SCAN+rVV10's barriers to 0.008 eV on average (1% of their mean size), and 159 reaction energies to 0.012 eV (1%). A finer k-mesh moved such values by under 0.01 eV on average (under 1%), and by 0.17 eV at most.", "Energies are electronic ones, extrapolated to no smearing, with no zero-point, thermal or entropy terms and no spin–orbit coupling. They hold for this slab and coverage, and the slab's size wasn't varied for this case."], "reacting_bonds": {"site_and_mechanism": "GeH₃ goes to a surface Ge atom and H to the other", "bonds_to_form": ["Ge145–Ge12", "H146–Ge11"], "bonds_to_break": ["Ge145–H146"]}, "outcome": "One saddle was found on the path.", "values": [{"quantity": "barrier", "definition": "The energy of the saddle less that of the adsorbed complex. The path itself starts 0.05 eV above the latter, and no barrier between those two was calculated.", "eV": {"r²SCAN+rVV10": 0.71, "HSE06-D3(BJ)": 0.83, "rev-vdW-DF2": 0.79, "RPBE": 0.67}, "agreement": "The slab's 3 methods with dispersion span 0.12 eV, or 17% of r²SCAN+rVV10's value.", "zero_point_term_to_add_eV": {"r²SCAN+rVV10": -0.04}}, {"quantity": "saddle's energy from the gas", "definition": "The energy of the saddle less that of the reactants apart. It's negative where the saddle lies below the gas's level.", "eV": {"r²SCAN+rVV10": 0.29, "HSE06-D3(BJ)": 0.28, "rev-vdW-DF2": 0.45, "RPBE": 0.83}, "agreement": "The slab's 3 methods with dispersion agree on the sign, and span 0.17 eV, or 59% of r²SCAN+rVV10's value. RPBE, without dispersion, has the same sign as r²SCAN+rVV10.", "zero_point_term_to_add_eV": {"r²SCAN+rVV10": -0.03}}, {"quantity": "reverse barrier", "definition": "The energy of the saddle less that of the path's end.", "eV": {"r²SCAN+rVV10": 1.95, "HSE06-D3(BJ)": 2.01, "rev-vdW-DF2": 1.73, "RPBE": 1.74}, "agreement": "The slab's 3 methods with dispersion span 0.28 eV, or 14% of r²SCAN+rVV10's value.", "zero_point_term_to_add_eV": {"r²SCAN+rVV10": -0.07}}, {"quantity": "largest rise", "definition": "Each method's own largest rise from one state to a later one, between the reactants and the products, among the states that it calculated. In r²SCAN+rVV10 it's from the adsorbed complex to the saddle.", "eV": {"r²SCAN+rVV10": 0.71, "HSE06-D3(BJ)": 0.83, "rev-vdW-DF2": 0.79, "RPBE": 0.83}, "agreement": "The slab's 3 methods with dispersion span 0.12 eV, or 17% of r²SCAN+rVV10's value.", "zero_point_term_to_add_eV": {"r²SCAN+rVV10": -0.04}}, {"quantity": "adsorption energy", "definition": "The energy of the adsorbed complex less that of the reactants apart. It's negative where the gas binds, before it reacts. Only places near the reacting sites were searched.", "eV": {"r²SCAN+rVV10": -0.42, "HSE06-D3(BJ)": -0.55, "rev-vdW-DF2": -0.34, "RPBE": 0.17}, "agreement": "The slab's 3 methods with dispersion agree on the sign, and span 0.21 eV, or 50% of r²SCAN+rVV10's value. RPBE, without dispersion, has the opposite sign to r²SCAN+rVV10.", "zero_point_term_to_add_eV": {"r²SCAN+rVV10": 0.01}}, {"quantity": "reaction energy", "definition": "The energy of the path's end less that of the reactants apart. It's negative where the step releases energy. The product is the minimum in which this path ends, and may not be the lowest.", "eV": {"r²SCAN+rVV10": -1.65, "HSE06-D3(BJ)": -1.73, "rev-vdW-DF2": -1.28, "RPBE": -0.9}, "agreement": "The slab's 3 methods with dispersion agree on the sign, and span 0.45 eV, or 27% of r²SCAN+rVV10's value. RPBE, without dispersion, has the same sign as r²SCAN+rVV10.", "zero_point_term_to_add_eV": {"r²SCAN+rVV10": 0.03}}], "rate_constants": {"about": "log₁₀ of rates in s⁻¹ over one saddle at one site, by harmonic transition-state theory. Each takes its method's energies, and r²SCAN+rVV10's quantum vibrations of the atoms that the zero-point terms cover, with those under 50 cm⁻¹ raised to that. The spread is that of the methods with dispersion. It isn't the whole error, since tunnelling, other paths, anharmonic motion and the other atoms' entropy are left out. None is given where a barrier is too low for the theory, or from a molecule that the method binds by under 3kT. They haven't been checked against measurements, and aren't rates of growth or etching.", "tables": [{"of": "From the gas over the saddle. It's for a free site and an ideal gas at 1 Torr, and holds while adsorbed molecules mostly desorb again. None is given where they would mostly fill the site.", "rates": [{"celsius": 300, "log10_per_second": {"r²SCAN+rVV10": 0.3, "HSE06-D3(BJ)": 0.4, "rev-vdW-DF2": -1.1, "RPBE": -4.5}, "spread_in_decades": 1.5}, {"celsius": 400, "log10_per_second": {"r²SCAN+rVV10": 0.7, "HSE06-D3(BJ)": 0.8, "rev-vdW-DF2": -0.4, "RPBE": -3.3}, "spread_in_decades": 1.2}, {"celsius": 500, "log10_per_second": {"r²SCAN+rVV10": 1.1, "HSE06-D3(BJ)": 1.2, "rev-vdW-DF2": 0.1, "RPBE": -2.4}, "spread_in_decades": 1.1}]}, {"of": "From the adsorbed complex over the saddle. The molecule can desorb instead, so this doesn't rank gases by how readily they react.", "rates": [{"celsius": 300, "log10_per_second": {"r²SCAN+rVV10": 6.1, "HSE06-D3(BJ)": 5.1, "rev-vdW-DF2": 5.4, "RPBE": null}, "spread_in_decades": 1.0}, {"celsius": 400, "log10_per_second": {"r²SCAN+rVV10": 7.0, "HSE06-D3(BJ)": 6.1, "rev-vdW-DF2": 6.4, "RPBE": null}, "spread_in_decades": 0.9}, {"celsius": 500, "log10_per_second": {"r²SCAN+rVV10": 7.6, "HSE06-D3(BJ)": 6.9, "rev-vdW-DF2": 7.1, "RPBE": null}, "spread_in_decades": 0.7}]}, {"of": "Backwards from the path's end over the saddle.", "rates": [{"celsius": 300, "log10_per_second": {"r²SCAN+rVV10": -3.5, "HSE06-D3(BJ)": -4.1, "rev-vdW-DF2": -1.6, "RPBE": -1.7}, "spread_in_decades": 2.5}, {"celsius": 400, "log10_per_second": {"r²SCAN+rVV10": -1.0, "HSE06-D3(BJ)": -1.5, "rev-vdW-DF2": 0.6, "RPBE": 0.5}, "spread_in_decades": 2.1}, {"celsius": 500, "log10_per_second": {"r²SCAN+rVV10": 0.8, "HSE06-D3(BJ)": 0.4, "rev-vdW-DF2": 2.2, "RPBE": 2.2}, "spread_in_decades": 1.8}]}]}, "notes": ["A separate search over sites and conformers found no product of this equation alone that lies more than 0.05 eV below this path's."], "states": {"about": "All of these are r²SCAN+rVV10's, unless a key names another method. An atom's number is its place in the cell, and a bonded neighbour is any atom within about 1.3 times the sum of the covalent radii, which at a saddle can be a mere contact. Energies count from the surface before the step, with any arriving gas far away. An imaginary wavenumber is from DFT's curvature along a direction that the optimiser's model gave, so its size is a lower limit. Stiff vibrations are the harmonic ones above 1300 cm⁻¹, of the atoms around the reacting bonds alone. Bader's charges are left out where their basins were doubtful, and on a slab with covalent bonds between like atoms, where their signs can mislead. Löwdin's are on another scale, and are too positive by the electrons that their orbitals miss, as their mean shows. A slab's gap and edges are those of the whole thin slab at its k-points, surface states and underside included, so they aren't the material's own. Those points omit Γ, so they can overstate even the slab's gap, and serve only to compare states. Where a molecule has no bound empty level, its LUMO is a state of its box. The dipole is the whole cell's, and is positive where its positive end is on top.", "in_order": [{"state": "the surface before the step", "is": "a minimum", "bonded_neighbours_Å": {"Ge11": "Ge27 2.41, Ge23 2.41, Ge12 2.52", "Ge12": "Ge24 2.50, Ge28 2.50, Ge11 2.52"}, "loewdin_charges_e": {"Ge11": 0.21, "Ge12": -0.09, "mean of all atoms": 0.03}, "gap_eV": {"r²SCAN+rVV10": 0.78, "HSE06-D3(BJ)": 1.16}, "band_edges_from_the_vacuum_eV": {"r²SCAN+rVV10": {"highest_filled": -5.02, "lowest_empty": -4.24}, "HSE06-D3(BJ)": {"highest_filled": -5.12, "lowest_empty": -3.97}}, "dipole_e_Å": -0.09}, {"state": "the arriving gas", "is": "a molecule of GeH₄", "lengths_Å": {"Ge145–H146": 1.52}, "stiff_vibrations_per_cm": [2165, 2175, 2176, 2176], "bonded_neighbours_Å": {"Ge145": "H146 1.52, H149 1.52, H148 1.52, H147 1.52", "H146": "Ge145 1.52"}, "loewdin_charges_e": {"Ge145": 0.39, "H146": -0.04, "mean of all atoms": 0.04}, "homo_lumo_gap_eV": {"r²SCAN+rVV10": 8.5, "HSE06-D3(BJ)": 8.66}}, {"state": "the adsorbed complex", "is": "a minimum off the path, the lowest that was found with the gas whole, which may lie at another site", "energy_eV": -0.42, "lengths_Å": {"Ge145–H146": 1.52, "H148–Ge9": 2.0, "Ge145–Ge9": 3.31}, "stiff_vibrations_per_cm": [1819, 2148, 2174, 2181], "bonded_neighbours_Å": {"Ge9": "Ge25 2.43, Ge21 2.43, Ge10 2.55", "Ge145": "H146 1.52, H149 1.52, H147 1.52, H148 1.58", "H146": "Ge145 1.52", "H148": "Ge145 1.58"}, "loewdin_charges_e": {"Ge9": 0.18, "Ge145": 0.46, "H146": -0.03, "H148": -0.06, "mean of all atoms": 0.03}, "gap_eV": {"r²SCAN+rVV10": 0.81, "HSE06-D3(BJ)": 1.19}, "dipole_e_Å": 0.14}, {"state": "the path's start", "is": "a minimum", "energy_eV": -0.37, "lengths_Å": {"Ge145–Ge12": 3.94, "H146–Ge11": 1.96, "Ge145–H146": 1.58}}, {"state": "the saddle", "is": "a saddle", "energy_eV": 0.29, "lengths_Å": {"Ge145–Ge12": 2.87, "H146–Ge11": 1.66, "Ge145–H146": 1.88}, "angles_deg": {"H146–Ge145–Ge12": 74, "Ge145–H146–Ge11": 126}, "imaginary_wavenumber_per_cm": 337, "stiff_vibrations_per_cm": [1563, 2071, 2116, 2158], "bonded_neighbours_Å": {"Ge11": "H146 1.66, Ge27 2.42, Ge23 2.43, Ge12 2.52", "Ge12": "Ge28 2.46, Ge24 2.46, Ge11 2.52, Ge145 2.87", "Ge145": "H148 1.52, H149 1.52, H147 1.54, H146 1.88, Ge12 2.87", "H146": "Ge11 1.66, Ge145 1.88"}, "loewdin_charges_e": {"Ge11": 0.12, "Ge12": -0.13, "Ge145": 0.45, "H146": -0.05, "mean of all atoms": 0.03}, "gap_eV": {"r²SCAN+rVV10": 0.79, "HSE06-D3(BJ)": 1.16}, "dipole_e_Å": 0.12}, {"state": "the path's end", "is": "a minimum", "energy_eV": -1.65, "lengths_Å": {"Ge145–Ge12": 2.41, "H146–Ge11": 1.54, "Ge145–H146": 4.2}, "stiff_vibrations_per_cm": [2048, 2103, 2129, 2140], "bonded_neighbours_Å": {"Ge11": "H146 1.54, Ge27 2.43, Ge23 2.43, Ge12 2.49", "Ge12": "Ge145 2.41, Ge28 2.43, Ge24 2.43, Ge11 2.49", "Ge145": "H148 1.53, H147 1.53, H149 1.53, Ge12 2.41", "H146": "Ge11 1.54"}, "loewdin_charges_e": {"Ge11": 0.09, "Ge12": 0.03, "Ge145": 0.29, "H146": -0.02, "mean of all atoms": 0.03}, "gap_eV": {"r²SCAN+rVV10": 0.79, "HSE06-D3(BJ)": 1.17}, "dipole_e_Å": -0.04}]}, "structures": {"about": "Positions in Å of the reacting groups and the atoms that hold them, with the vacuum along +z. The slab is periodic in its plane, so two bonded atoms may be printed a cell apart. The minima and saddles are r²SCAN+rVV10's.", "the path's start": "Ge11 8.68 7.76 15.20; Ge12 11.10 7.76 15.98; Ge23 7.84 5.67 14.28; Ge24 11.56 5.97 14.30; Ge27 7.84 9.84 14.27; Ge28 11.56 9.56 14.31; Ge145 7.97 7.76 18.38; H146 7.62 7.75 16.84; H147 6.62 7.78 19.07; H148 8.75 6.50 18.65; H149 8.77 9.02 18.63", "the saddle": "Ge11 8.52 7.76 15.28; Ge12 10.99 7.76 15.79; Ge23 7.83 5.66 14.27; Ge24 11.57 5.91 14.28; Ge27 7.83 9.85 14.28; Ge28 11.57 9.61 14.27; Ge145 9.55 7.81 18.27; H146 8.24 7.76 16.92; H147 8.24 7.88 19.07; H148 10.23 6.50 18.63; H149 10.31 9.09 18.58", "the path's end": "Ge11 8.39 7.76 15.51; Ge12 10.88 7.76 15.56; Ge23 7.86 5.72 14.30; Ge24 11.56 5.85 14.22; Ge27 7.86 9.80 14.30; Ge28 11.56 9.67 14.23; Ge145 12.03 7.75 17.68; H146 7.89 7.76 16.97; H147 11.73 9.03 18.46; H148 11.61 6.54 18.51; H149 13.53 7.67 17.42"}, "run_times": ["relaxations with the learned potential PET-MAD and D3(BJ) (144 atoms): 31 s on 8 vCPUs (Intel Xeon).", "r²SCAN+rVV10 relaxation in our DFT code, with the learned potential PET-MAD choosing the steps, 9 runs (144 to 149 atoms): 101 to 747 s each on 16 vCPUs (AMD EPYC, Intel Xeon, Intel Xeon 6975P-C).", "r²SCAN+rVV10 single point in our DFT code, with a search for lower electronic states, 12 runs (144 to 149 atoms): 211 to 619 s each on 16 vCPUs (AMD EPYC, AMD EPYC 9755, Intel Xeon, Intel Xeon 6975P-C).", "search for the step's paths with the learned potential PET-MAD and D3(BJ), 2 runs (149 to 163 atoms): 2,253 to 4,462 s each on 16 vCPUs (AMD EPYC, Intel Xeon).", "r²SCAN+rVV10 relaxation of a molecule in our DFT code, with the learned potential PET-MAD choosing the steps (5 atoms): 18 s on 8 vCPUs (AMD EPYC).", "r²SCAN+rVV10 single point of a molecule in our DFT code, with a search for lower electronic states (5 atoms): 19 s on 8 vCPUs (AMD EPYC).", "r²SCAN+rVV10 search for saddles and their ends in our DFT code, with the learned potential PET-MAD choosing the steps (149 atoms): 1,860 s on 16 vCPUs (AMD EPYC).", "search for the lowest product with the learned potential PET-MAD and D3(BJ) (149 atoms): 302 s on 16 vCPUs (Intel Xeon).", "rev-vdW-DF2 single point of a molecule in our DFT code, with a search for lower electronic states (5 atoms): 11 s on 8 vCPUs (AMD EPYC).", "RPBE single point of a molecule in our DFT code, with a search for lower electronic states (5 atoms): 6 s on 8 vCPUs (AMD EPYC).", "HSE06-D3(BJ) single point of a molecule in our DFT code, with a search for lower electronic states (5 atoms): 16 s on 8 vCPUs (AMD EPYC).", "rev-vdW-DF2 single point in our DFT code, with a search for lower electronic states (144 atoms): 157 s on 16 vCPUs (AMD EPYC).", "RPBE single point in our DFT code, with a search for lower electronic states (144 atoms): 191 s on 16 vCPUs (Intel Xeon).", "a run of our DFT code that needed more memory (144 atoms): 476 s on 16 vCPUs (AMD EPYC).", "HSE06-D3(BJ) single point in our DFT code, with a search for lower electronic states (144 atoms): 1,882 s on 32 vCPUs (AMD EPYC 9755).", "rev-vdW-DF2 single points on 3 structures in our DFT code, with a search for lower electronic states (149 atoms): 477 s on 16 vCPUs (AMD EPYC).", "RPBE single points on 3 structures in our DFT code, with a search for lower electronic states (149 atoms): 1,004 s on 16 vCPUs (AMD EPYC 9755).", "HSE06-D3(BJ) single points on 3 structures in our DFT code, with a search for lower electronic states (149 atoms): 123 s on one H100.", "r²SCAN+rVV10 force constants by finite differences in our DFT code, 4 runs (144 to 149 atoms): 1,139 to 3,881 s each on 16 vCPUs (AMD EPYC, AMD EPYC 9755, Intel Xeon).", "r²SCAN+rVV10 force constants by finite differences in our DFT code (5 atoms): 53 s on 8 vCPUs (AMD EPYC)."]}